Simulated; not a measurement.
{"formula": "PrNiO3", "space_group": "Pnma", "property": "band gap", "method": {"name": "HSE06, without phonons or spin–orbit coupling", "program": "our DFT code", "known_error": "In our tests HSE06 and r²SCAN disagreed on which magnets are half-metals, as on Co₂MnSi and Co₂FeSi, and we have no test of one spin's gap against measurement."}, "notes": ["HSE06 exaggerates a metal's splitting of the spins, and can make a half-metal of one that really has no such gap, or no moments.", "The calculation keeps the crystal's symmetry, so it could miss a gap that needs orbitals or charges to order, or atoms to pair.", "The remaining notes are on the crystal's structure and ground state.", "Pr is calculated as trivalent, with its 4f electrons held in the core, so their moment and levels are left out. Its PAW file is pslibrary's, regenerated with an added f projector that was set by agreement with VASP.", "r²SCAN+U can choose the wrong magnetic order, or give one to a crystal that really has none."], "caution": "The crystal's structure or ground state is in some doubt; see the notes after the results.", "structure": {"cell": {"a": 5.386, "b": 7.661, "c": 5.454}, "sites": [["Pr", "4c", 0.0267, 0.25, 0.494], ["Ni", "4a", 0, 0, 0], ["O", "4c", 0.4946, 0.25, 0.5675], ["O", "8d", 0.2261, 0.537, 0.727]], "relaxed_in": "r²SCAN+U (U = 2.4 eV on Ni)", "starting_structure": "a measured one from the Crystallography Open Database"}, "values": {"band_gap_eV": 0.0, "gap_of_one_spin_eV": 3.86, "sizes_of_the_largest_moments_within_atomic_spheres_μB": {"Ni": 1.19}}, "ground_state": {"method": "r²SCAN+U", "program": "our DFT code", "energy_above_hull_meV_per_atom": 0, "band_gap_eV": 0.0, "magnetic_order_without_4f_moments": "ferromagnetic"}, "notes_on_the_results": {"notes": ["It is a half-metal in HSE06: the minority spin has a gap of 3.86 eV, with the Fermi level about 1.7 eV above the gap's lower edge.", "In r²SCAN+U it is a half-metal too.", "The remaining notes are on the crystal's structure and ground state.", "The crystal comes out as a metal with its U, which suits insulators: a U favours moments, and an order of charges or orbitals that would open a gap can be missed."]}, "run_times": {"this_property": ["Our DFT code, HSE06 single point with band energies, 2 runs (20 atoms, 64 k-points, bands at 10 k-points, spin-polarised): 19 to 20 min each on 16 vCPUs (AMD EPYC).", "Our DFT code, PBEsol+U single point, 6 runs (20 atoms, 18 k-points, spin-polarised): 14 to 25 s each on 4 vCPUs (AMD EPYC), summing to 2.1 min.", "Our DFT code, PBEsol+U search for the lowest filling of the orbitals (20 atoms, 18 k-points, spin-polarised, light settings): 2.3 min on 4 vCPUs (AMD EPYC).", "Together these used 11 vCPU-hours."]}}